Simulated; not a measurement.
{"material": "amorphous Si₇₉B₁₂Ba₉ oxynitride with 19% N", "family": "silicate glasses and oxynitrides", "design": {"base": "Si", "second": "Ba", "second_percent": 9, "third": "B", "third_percent": 12, "fourth": null, "fourth_percent": 0, "nitrogen": 19}, "nominal_atomic_percent": {"B": 4.46, "Ba": 3.35, "N": 11.94, "O": 50.88, "Si": 29.37}, "method": "One cell of this glass, which learned potentials quenched from the melt and DFT then relaxed. One cell's values scatter about the glass's. Springs kept the hot anions from pairing. So fast a quench leaves more disorder than a real glass has, and the composition may really crystallise or unmix. VASP then calculated the cells in r²SCAN+rVV10 at one k-point, without spin. A cell counts as relaxed if no force is over 0.15 eV/Å. A learned potential proposes how the ions follow a strain or a field, and directions in which it slides are pinned. That can leave one cell's modulus a fifth too high. The moduli are Voigt's averages, an upper bound. Neighbours are counted within 1.32 times the cation's usual distance to its three nearest anions, and their means are over the cations. The mean bond length averages each kind of bond's median. The formation energy is from the elements' crystals and molecules, whose runs had their own cutoff and k-meshes, with no correction. The electrons' responses are plain r²SCAN's. The spectrum is of independent electrons on a finer mesh, with the empty bands raised by HSE06's shift. Tauc's line is fitted where α is 30,000 to 200,000 per cm, and no gap is given where it ends well below the cells' lowest transitions. The index is at 633 nm, from ε∞ in a finite field, with that spectrum's dispersion.", "check_against_measurements": {"summary": "Against measurements on dense films and bulk glasses of oxides and oxynitrides, this method's mean error, and its root-mean-square error in a change, were: density 1% low and 5% (45 cases); Young's modulus 18% low and 21% (29 cases); index 1% high and 3% (34 cases); dielectric constant κ 3% low and 37% (76 cases); Tauc gap 13% low and 23% (31 cases, and 1 with no value). Over amorphous materials of all sorts, they were 1% high and 2% for 50 bond lengths, and 1% high and 13% for 53 coordination numbers. No formation energy or thermal conductivity was compared.", "properties": {"density": {"bar": "met", "least_change_taken_as_resolved": "12%"}, "Young's modulus": {"bar": "missed, with an error in a change of 21% (23% among films), against a bar of 11% and 64% for predicting no change", "least_change_taken_as_resolved": "26%"}, "refractive index": {"bar": "missed, with an error in a change of 4.1% among films, against a bar of 3.5% and 19% for predicting no change", "least_change_taken_as_resolved": "7%"}, "dielectric constant κ": {"bar": "missed, with an error in a change of 37% (45% among films), against a bar of 15% and 90% for predicting no change", "least_change_taken_as_resolved": "57%"}, "Tauc gap": {"bar": "missed, with an error in a change of 23%, against a bar of 9% and 39% for predicting no change", "least_change_taken_as_resolved": "26%"}, "mean bond length": {"bar": "missed, with an error in a change of 2.7% among films, against a bar of 2% and 22% for predicting no change", "least_change_taken_as_resolved": "4%"}, "mean coordination number": {"bar": "missed, with an error in a change of 13% (15% among films), against a bar of 10% and 69% for predicting no change", "least_change_taken_as_resolved": "17%"}}}, "caution": "Some of these results are doubtful; see the notes after them.", "atoms_in_the_cell": {"B": 5, "Ba": 3, "N": 11, "O": 50, "Si": 28}, "density_g_per_cm3": 2.712, "youngs_modulus_gpa": 81.096, "mean_coordination": 4.167, "mean_bond_length_angstrom": 1.814, "formation_energy_ev_per_atom": -2.59, "static_dielectric_constant": 5.587, "refractive_index": 1.593, "tauc_gap_ev": 5.588, "bulk_modulus_gpa": 61.928, "shear_modulus_gpa": 31.635, "electronic_dielectric_constant": 2.498, "hse06_gap_between_levels_at_gamma_ev": 4.729, "failures": [], "structure_from_the_learned_potential": {"cubic_cell_side_angstrom": 11.061, "positions_angstrom": {"B": [[6.718, 11.035, 4.214], [4.473, 0.496, 3.364], [1.752, 4.148, 3.293], [10.47, 5.18, 3.031], [1.232, 6.652, 3.988]], "Ba": [[7.589, 5.188, 3.991], [0.319, 6.412, 0.609], [4.18, 2.767, 6.265]], "N": [[4.988, 0.166, 6.632], [2.572, 6.799, 4.533], [6.823, 7.272, 5.728], [9.809, 10.212, 9.517], [7.439, 1.475, 7.35], [2.299, 1.585, 0.285], [11.059, 8.071, 9.281], [0.861, 5.337, 3.339], [10.09, 9.678, 2.599], [1.341, 7.04, 6.933], [1.377, 2.953, 2.522]], "O": [[5.757, 9.885, 0.426], [1.336, 0.232, 2.368], [10.158, 1.296, 3.083], [4.859, 8.025, 1.985], [4.134, 6.846, 6.785], [5.021, 5.511, 4.787], [10.783, 5.553, 8.813], [6.552, 3.038, 5.16], [3.816, 10.708, 4.187], [9.107, 2.839, 5.729], [8.42, 1.52, 10.029], [6.524, 3.304, 9.076], [5.501, 8.485, 9.291], [4.182, 6.334, 11.008], [2.317, 0.426, 6.094], [0.322, 3.228, 9.915], [7.481, 8.713, 2.239], [2.279, 7.506, 1.39], [9.941, 3.876, 3.106], [0.479, 2.715, 4.874], [3.755, 1.367, 2.559], [8.147, 7.974, 9.149], [5.829, 0.626, 3.376], [1.439, 10.514, 9.856], [3.947, 10.735, 9.872], [7.739, 0.698, 4.793], [3.135, 9.052, 6.085], [5.974, 4.984, 7.023], [2.477, 1.878, 8.996], [2.914, 4.136, 4.04], [0.205, 3.494, 7.275], [0.274, 10.124, 4.898], [10.481, 0.649, 0.614], [10.802, 0.981, 6.637], [8.308, 10.516, 0.651], [6.742, 7.438, 0.259], [0.723, 9.881, 7.454], [9.048, 3.502, 8.584], [0.291, 7.644, 4.036], [2.566, 4.207, 10.719], [6.608, 5.946, 9.306], [3.994, 5.681, 2.394], [6.622, 9.705, 4.438], [9.424, 8.224, 0.377], [2.095, 6.359, 9.437], [9.043, 8.681, 4.984], [4.289, 4.713, 8.919], [9.652, 6.119, 2.62], [6.387, 10.896, 9.041], [7.387, 9.763, 6.881]], "Si": [[9.241, 0.282, 10.662], [8.835, 9.245, 1.535], [7.857, 2.378, 8.753], [7.65, 2.044, 5.72], [9.487, 8.544, 9.813], [10.964, 2.644, 3.362], [2.253, 1.534, 1.978], [10.627, 2.503, 6.178], [3.745, 6.968, 1.413], [5.541, 6.357, 6.156], [0.803, 10.884, 6.216], [2.615, 0.533, 10.013], [6.711, 7.475, 9.717], [10.594, 3.956, 8.668], [0.822, 6.776, 8.428], [7.464, 8.802, 5.547], [10.794, 0.126, 2.143], [5.893, 4.719, 8.612], [0.327, 9.757, 8.983], [1.876, 2.824, 10.25], [2.72, 7.469, 6.165], [3.701, 10.533, 5.818], [10.429, 8.974, 4.192], [6.483, 11.037, 7.39], [3.643, 5.625, 3.963], [6.178, 8.565, 1.274], [5.381, 10.007, 9.915], [3.309, 5.463, 9.979]]}}, "structure_relaxed_by_dft": {"cubic_cell_side_angstrom": 11.055, "positions_angstrom": {"B": [[6.721, 11.014, 4.209], [4.475, 0.497, 3.361], [1.751, 4.154, 3.291], [10.467, 5.201, 3.044], [1.242, 6.663, 3.989]], "Ba": [[7.572, 5.148, 3.955], [0.308, 6.421, 0.609], [4.177, 2.772, 6.247]], "N": [[4.997, 0.164, 6.63], [2.583, 6.794, 4.533], [6.847, 7.246, 5.73], [9.798, 10.212, 9.5], [7.451, 1.462, 7.345], [2.307, 1.591, 0.28], [11.049, 8.07, 9.264], [0.864, 5.35, 3.337], [10.093, 9.673, 2.592], [1.338, 7.021, 6.918], [1.369, 2.962, 2.514]], "O": [[5.745, 9.87, 0.431], [1.341, 0.236, 2.364], [10.141, 1.302, 3.063], [4.865, 8.005, 2.01], [4.14, 6.834, 6.786], [5.027, 5.507, 4.779], [10.779, 5.553, 8.827], [6.542, 3.02, 5.16], [3.821, 10.707, 4.193], [9.105, 2.83, 5.72], [8.414, 1.529, 10.026], [6.507, 3.291, 9.074], [5.489, 8.474, 9.284], [4.174, 6.344, 11.007], [2.322, 0.429, 6.1], [0.31, 3.208, 9.893], [7.483, 8.707, 2.245], [2.269, 7.523, 1.402], [9.935, 3.894, 3.134], [0.488, 2.679, 4.867], [3.752, 1.374, 2.566], [8.14, 7.951, 9.142], [5.837, 0.605, 3.355], [1.44, 10.51, 9.845], [3.95, 10.739, 9.853], [7.743, 0.685, 4.787], [3.134, 9.045, 6.09], [5.961, 4.968, 7.02], [2.476, 1.889, 8.982], [2.912, 4.131, 4.049], [0.192, 3.522, 7.255], [0.263, 10.153, 4.892], [10.481, 0.644, 0.601], [10.809, 0.992, 6.676], [8.302, 10.51, 0.648], [6.737, 7.43, 0.264], [0.729, 9.862, 7.443], [9.028, 3.515, 8.574], [0.307, 7.662, 4.05], [2.534, 4.226, 10.713], [6.593, 5.931, 9.309], [3.974, 5.669, 2.384], [6.622, 9.683, 4.44], [9.414, 8.222, 0.368], [2.098, 6.385, 9.429], [9.047, 8.682, 4.984], [4.271, 4.711, 8.921], [9.643, 6.143, 2.63], [6.4, 10.878, 9.044], [7.393, 9.748, 6.881]], "Si": [[9.234, 0.284, 10.65], [8.832, 9.239, 1.533], [7.847, 2.376, 8.745], [7.651, 2.03, 5.717], [9.477, 8.543, 9.795], [10.951, 2.645, 3.354], [2.253, 1.544, 1.978], [10.624, 2.501, 6.173], [3.734, 6.973, 1.422], [5.547, 6.346, 6.151], [0.805, 10.885, 6.221], [2.615, 0.541, 10.0], [6.7, 7.462, 9.713], [10.578, 3.96, 8.661], [0.821, 6.778, 8.418], [7.473, 8.784, 5.548], [10.794, 0.127, 2.134], [5.875, 4.707, 8.609], [0.325, 9.754, 8.972], [1.868, 2.827, 10.244], [2.725, 7.461, 6.164], [3.704, 10.525, 5.822], [10.429, 8.982, 4.189], [6.489, 11.023, 7.392], [3.647, 5.615, 3.958], [6.175, 8.554, 1.287], [5.377, 10.0, 9.91], [3.298, 5.475, 9.978]]}}, "notes_on_the_results": {"known_limit": "Over the 6 cells of amorphous Si₇₉B₁₂Ba₉ oxynitride with 19% N, 3 of the 26 B atoms have only two neighbours. The learned potential's fast quench often leaves such atoms, so boron's coordination here, and the properties that depend on it, needn't be a real glass's."}, "run_times": ["melt and quench on the learned potential PET-MAD-S 1.6 (with VASP's single points, to correct its pressure), 6 runs (97 to 100 atoms): 4,693 to 6,536 s each on 4 vCPUs (AMD EPYC, Intel Xeon).", "r²SCAN+rVV10 relaxation in VASP, 6 runs (97 to 100 atoms): 374 to 1,144 s each on 16 vCPUs (AMD EPYC, Intel Xeon).", "r²SCAN response to a field in VASP, 4 runs (97 to 100 atoms): 850 to 2,157 s each on 16 vCPUs (AMD EPYC, Intel Xeon).", "r²SCAN+rVV10 force constants in VASP, 4 runs (97 to 100 atoms): 676 to 826 s each on 16 vCPUs (AMD EPYC, Intel Xeon).", "r²SCAN+rVV10 elastic constants in VASP, 5 runs (97 to 100 atoms): 1,018 to 1,934 s each on 16 vCPUs (AMD EPYC, Intel Xeon).", "HSE06 levels in VASP, 4 runs (97 to 100 atoms): 168 to 284 s each on 16 vCPUs (AMD EPYC, Intel Xeon).", "r²SCAN optical spectrum in VASP, 4 runs (97 to 100 atoms): 441 to 953 s each on 16 vCPUs (AMD EPYC, Intel Xeon).", "r²SCAN response to a field in VASP (again, by damped steps, as the Born charges had missed their sum rule) (99 atoms): 1,830 s on 16 vCPUs (AMD EPYC).", "r²SCAN+rVV10 elastic constants in VASP, with no result: 879 s on 16 vCPUs (AMD EPYC)."]}